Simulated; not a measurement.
{"formula": "SrCa3Rh", "space_group": "Pm-3m", "property": "optical response and colour of a metal", "method": {"name": "r²SCAN", "program": "dft", "known_error": "In our tests on 21 metals, its reflectance near 633 nm missed the measured one by 4 percentage points in the median, but by 19 to 28 in copper, TiN and AuAl₂, and in an earlier test by 38 in VN."}, "notes": ["The spectrum is that of independent particles, without local fields or spin–orbit coupling. The free electrons' damping isn't calculated, but taken as 0.1 eV. The transitions between bands are smeared by 0.1 eV, and their lifetimes, which would smooth peaks and dips, are left out.", "A reflectance is a flat surface's at normal incidence, and the colour is that of its mirror reflection in daylight. They and ε are means over polarisations. The film is free-standing and has that mean ε, and the sunlight is AM1.5G. The sphere is far smaller than the wavelength, and a value for a range is a mean over photon energy.", "These are the figures of the magnetic order that is given, and can change much with that order. The plasma energy and colour can be far off if the moments are false.", "The lowest plasmon is taken as the first energy at which ε₁ rises through zero with an ε₂ under 2, or under 5 if that zero is sharp. The strongest peak of energy loss can lie far higher."], "caution": "The crystal's structure or ground state is in some doubt; see the notes after the results.", "values": {"unscreened_plasma_energy_of_free_electrons_eV": 3.28, "lowest_plasmon_eV": 5.21, "interband_onset_eV": null, "reflectance_percent": {"450 nm": 47, "550 nm": 51, "633 nm": 54, "650 nm": 55}, "permittivity_at_633_nm": {"ε1": -4.6, "ε2": 9.5}, "interband_ε2": {"0.5 eV": 27, "0.75 eV": 25, "1 eV": 25, "1.25 eV": 18, "1.5 eV": 15, "2 eV": 9.2, "3 eV": 5.4, "5 eV": 1.9}, "plasmonic_quality_−ε1/ε2_at_633_nm": 0.48, "colour_CIELAB": {"L*": 77, "a*": -1, "b*": 4, "C*": 4}, "sunlight_absorbed_by_an_opaque_piece_percent": 43, "daylight_through_a_10_nm_film_percent": 44, "absorption_of_a_small_sphere_in_water_um2_per_um3": {"400 to 700 nm": 37, "700 to 1350 nm": 8.5}, "mean_interband_ε2_from_800_to_2500_nm": 22}, "structure": {"cell": {"a": 5.649}, "sites": [["Sr", "1a", 0, 0, 0], ["Ca", "3c", 0, 0.5, 0.5], ["Rh", "1b", 0.5, 0.5, 0.5]], "relaxed_in": "r²SCAN", "starting_structure": "a calculated one from the Alexandria database"}, "ground_state": {"method": "r²SCAN", "program": "dft", "energy_above_hull_meV_per_atom": 35, "magnetic_order": "ferromagnetic", "kind_of_order_is_decided_in_this_method": false}, "notes_on_the_results": {"notes": ["With the transitions between bands, the lowest plasmon lies at 5.21 eV, where the mean ε₁ rises through zero and ε₂, with the free electrons' part, is 1.7.", "Up to 8 eV, the mean ε₂ of the transitions between bands has local peaks of 2.1 at 4.8 eV and 3.0 at 6.4 eV. It is already over 1 at 0.3 eV, the lowest energy that is looked at, so no onset is given. A clear window, in which it stays under 1 just above the plasmon, is looked for only where the plasmon lies under 5 eV.", "Between 0.5 and 5 eV, a small sphere of it in water absorbs with its most prominent peak at 4.08 eV, where its cross-section for each volume is 161 μm² per μm³ and ε is −2.4 + 2.1i. The sphere's plasmon needs ε₁ near −3.5 and a small ε₂.", "The remaining notes are on the crystal's structure and ground state.", "The magnetic order is undecided, since a rougher run with opposed spins, which are slight within the atomic spheres, ended near or below parallel spins and wasn't followed up. DFT often gives a metal weak moments that the real one lacks, so this one's may not be real."]}, "run_times": {"this_property": ["r²SCAN single point with independent-particle optics (5 atoms, 500 k-points, 104 bands, k·p interpolation between the k-points, spin-polarised): 93 s on 4 vCPUs (Intel Xeon)."]}}